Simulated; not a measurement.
{"material": "amorphous SiO₂/largely crystalline HfO₂ with an oxide layer of C, at 10.9×10¹⁴ cations/cm²", "family": "thinner and thicker dipole layers between amorphous silica and largely crystalline hafnia", "design": {"dopant": "C", "codopant": null, "share": 50, "cations": 12}, "added_cations_1e14_per_cm2": {"C": 10.88}, "method": "Learned potentials made this structure. NEP89 quenched the two films, and PET-MAD relaxed them, and then, with every mass set to 25 u, melted the middle of the stack at 5000 K, held it at 3200 K for 4.5 ps, cooled it to 1400 K in 9 ps and then to 100 K, and relaxed it. r²SCAN at 500 eV (PAW, Γ point, dipole correction) then relaxed it for up to 12 steps, towards 0.12 eV/Å. Atoms tagged 0 stayed where the potentials put them, and those tagged 2 moved as one body. The undoped stacks' and crystalline oxides' values were calculated beforehand in the DFT code, with the same PAW files. A threshold shift is the vacuum step of a blank, which is the same stack with a layer of HfO₂, less this stack's. In trials with C alone, at eight cations a cell, no chain of bonds joined the silica to the hafnia in 12 of 16 cells. The shift of such a cell is that of two separate faces with the oxide between them, and not of a bonded gate stack. About half of the carbon was free CO₂. The blank's layer has as many cations as this one. What HSE06 adds to the blank is taken from a blank with eight. No cell was tested for whether bonds still join the silica to the hafnia.", "check_against_measurements": "At this dose the method failed its check. With La, Al and Y, mean shifts from the blank were 0.37 V off, where predicting no shift gives 0.29, though the three came out in the measured order. From the stack with no layer, which wasn't the check's zero, they were 0.20 V off. The measured values were interpolated or scaled from other doses, and the other elements and quantities are unchecked at this one. No measured shift was compared for C.", "limits": "There is no silicon channel, gate metal or fixed charge, and the layer was put at the interface by hand. The potentials have no explicit long-range electrostatics. PET-MAD's energies favour large dipoles more than r²SCAN's do, so it probably exaggerates differences between layers. The slab's free faces can set its gap. The melt's height is fixed by an assumed volume for each oxide, which the added thickness mostly repeats.", "note": "This is one small glass. Its step scatters from glass to glass by 0.6 to 1.2 V, depending on the layer, so only the mean of many is a prediction. A state's shares are as the DFT code divides it among the atoms, and another division would give other shares.", "zero_of_the_shifts": "The blank only adds HfO₂ to HfO₂, which should shift nothing, yet its vacuum step lies 0.41 ± 0.05 V from that of the stack with no layer, for an unknown cause. So the zero of these shifts is unsure by about that much, and those from the blank were mostly more negative than the measured ones.", "r2SCAN": {"vacuum_step_hafnia_less_silica_eV": -0.847, "slab_gap_eV": 4.34, "highest_filled_state_shares": {"Si": 0.0, "O": 0.92, "Hf": 0.08, "C": 0.0}, "lowest_empty_state_shares": {"Si": 0.0, "O": 0.4, "Hf": 0.6, "C": 0.0}, "threshold_shift_V": -0.677, "largest_force_left_eV_per_angstrom": 0.937, "dopants": {"C": {"effective_coordination_number": 2.05, "oxygen_bond_angstrom": 1.171, "share_of_its_oxygens_on_Si": 0.0, "share_of_its_oxygens_on_Hf": 0.16}}, "Si_O_Si_bridges": 48, "oxygens_on_one_Si": 0, "O_O_bonds": 0}, "structure_from_the_learned_potentials": {"cell_angstrom": [10.5, 10.5, 32.0], "elements": "Si O O O O O O O O O Si Si O Si O O O O O Si O O Si Si Si O O Si O O O O O Si Si Si Si O O O Si O Si O O Si O Si O O O O O O O Si Si O O Si O Si Si O O Si O O O O O Si Hf Hf O Hf Hf O O O Hf O Hf O O O O O O O O O O O Hf Hf O O O O O O O O O O O Hf O O O Hf O Hf Hf O Hf O O Hf O Hf Hf O O Hf O O Hf O O Hf Hf O Hf O O O Hf O Hf O O Hf O O O C O C O O C O C C C C C O O O O O O C O C O O O O O O O O O C C O", "tags": "010010000000111110100001100110100011110101010110101010110010011000011110111212122212222222211122112221121221121212111212122211122111212111121221111111111111111111111111111111111111", "positions_angstrom": [[1.001, 0.464, 6.146], [0.778, 9.284, 9.889], [0.733, 9.462, 5.52], [10.414, 1.648, 5.805], [2.742, 8.935, 11.706], [9.079, 9.995, 8.484], [3.467, 5.588, 7.359], [7.79, 6.24, 5.158], [2.524, 7.428, 5.533], [0.857, 7.606, 7.471], [3.625, 1.691, 6.61], [9.263, 5.832, 5.741], [9.137, 1.857, 12.192], [4.196, 9.552, 11.48], [6.289, 1.949, 12.216], [7.617, 4.065, 12.08], [7.301, 6.629, 11.523], [1.061, 4.887, 7.708], [0.625, 0.027, 12.161], [0.24, 6.236, 8.101], [2.949, 3.075, 7.097], [9.174, 3.035, 7.838], [0.988, 7.881, 5.869], [8.158, 5.294, 11.191], [2.35, 3.748, 11.141], [4.939, 6.402, 5.21], [7.831, 2.153, 5.78], [0.09, 1.46, 11.523], [0.309, 6.405, 9.682], [4.55, 7.909, 7.291], [4.884, 1.848, 10.003], [6.599, 3.22, 7.838], [0.977, 0.293, 7.752], [2.572, 4.368, 7.971], [7.718, 2.504, 11.665], [0.05, 10.425, 9.003], [0.521, 6.208, 11.277], [7.438, 9.005, 10.336], [10.41, 6.859, 5.149], [5.374, 8.501, 11.93], [3.802, 6.824, 6.326], [7.77, 2.34, 10.049], [9.294, 2.764, 6.214], [8.071, 4.826, 9.61], [5.089, 1.95, 5.942], [6.438, 7.83, 10.88], [2.682, 3.942, 9.543], [7.906, 3.385, 8.815], [1.196, 2.658, 11.568], [3.947, 0.714, 7.844], [4.196, 0.518, 12.198], [9.305, 6.053, 7.365], [10.371, 1.22, 9.942], [6.349, 5.993, 7.32], [1.791, 5.226, 11.59], [4.765, 1.941, 11.619], [7.565, 9.588, 8.814], [6.233, 4.165, 5.384], [0.578, 7.691, 11.952], [6.339, 5.727, 5.714], [6.504, 0.295, 8.588], [4.972, 0.548, 9.051], [1.159, 9.129, 11.458], [2.498, 0.951, 5.699], [7.126, 8.416, 7.795], [6.422, 2.822, 6.251], [9.533, 4.225, 5.489], [9.659, 5.496, 11.747], [5.658, 7.178, 9.61], [3.732, 3.191, 11.864], [4.46, 9.769, 9.896], [5.906, 7.376, 8.026], [1.838, 3.147, 22.76], [8.994, 2.917, 22.628], [8.615, 1.195, 21.804], [8.833, 7.062, 26.423], [3.882, 0.116, 21.527], [1.829, 8.316, 24.838], [8.36, 3.657, 17.609], [1.832, 0.341, 25.033], [3.582, 9.728, 25.322], [5.332, 8.316, 24.84], [6.997, 5.372, 21.422], [0.085, 5.912, 26.846], [3.582, 3.105, 26.793], [8.832, 5.589, 25.036], [0.082, 8.352, 26.795], [5.33, 3.065, 24.837], [7.078, 3.104, 26.792], [7.081, 8.354, 26.798], [3.583, 0.665, 26.847], [2.02, 6.866, 21.091], [3.591, 4.335, 23.209], [5.35, 5.891, 14.246], [3.582, 4.477, 25.322], [0.082, 9.726, 25.324], [5.199, 4.169, 21.176], [3.596, 7.036, 23.03], [0.082, 3.103, 26.791], [7.081, 0.664, 26.851], [1.832, 3.066, 24.837], [7.12, 9.291, 23.187], [0.145, 7.064, 22.783], [3.583, 5.914, 26.849], [3.625, 9.552, 23.222], [8.831, 8.316, 24.84], [5.334, 0.34, 25.032], [8.994, 7.464, 19.416], [5.347, 6.602, 21.173], [5.331, 5.591, 25.033], [7.016, 2.891, 19.332], [7.081, 9.727, 25.326], [2.544, 9.486, 14.718], [1.833, 7.061, 26.42], [5.197, 2.851, 22.656], [5.047, 9.14, 21.08], [5.431, 8.078, 22.691], [8.831, 0.34, 25.037], [7.778, 7.475, 17.743], [5.332, 1.812, 26.42], [9.203, 9.024, 20.793], [8.832, 1.812, 26.422], [5.331, 7.062, 26.422], [7.08, 5.915, 26.846], [5.562, 1.225, 21.742], [10.27, 0.13, 21.51], [7.089, 3.883, 23.018], [0.082, 0.664, 26.847], [1.833, 1.813, 26.42], [0.091, 4.3, 23.198], [8.693, 6.657, 21.251], [1.879, 8.216, 22.627], [7.08, 4.478, 25.322], [10.426, 9.557, 23.178], [0.083, 4.477, 25.321], [8.974, 4.21, 21.143], [2.536, 8.565, 17.993], [7.686, 2.604, 14.9], [8.716, 8.08, 22.75], [1.835, 5.591, 25.03], [0.187, 5.622, 21.314], [3.578, 8.355, 26.792], [8.831, 3.066, 24.838], [3.613, 5.643, 21.584], [0.532, 6.777, 16.362], [0.417, 1.866, 22.346], [0.081, 1.177, 19.383], [6.254, 6.573, 14.482], [1.459, 5.875, 14.439], [4.642, 3.0, 16.226], [7.386, 6.021, 19.313], [5.464, 10.249, 15.1], [6.979, 6.467, 18.078], [10.44, 6.23, 19.42], [0.992, 6.326, 15.394], [9.418, 9.917, 16.136], [5.226, 0.218, 18.787], [0.376, 1.976, 18.587], [2.264, 0.109, 14.784], [9.918, 3.227, 14.954], [0.679, 2.742, 17.787], [5.283, 2.46, 17.033], [7.062, 6.721, 22.987], [10.162, 9.47, 15.371], [1.877, 4.342, 21.15], [8.8, 2.924, 14.926], [8.72, 10.383, 16.938], [7.672, 3.289, 18.465], [7.163, 7.264, 14.691], [3.305, 1.845, 22.545], [1.978, 1.23, 14.884], [6.084, 5.987, 17.441], [6.234, 10.368, 18.384], [1.818, 9.864, 21.286], [7.543, 10.184, 14.077], [0.269, 8.806, 18.391], [4.177, 0.571, 19.192], [6.504, 10.216, 14.587], [1.411, 8.647, 18.192], [3.984, 3.514, 15.429]]}, "structure_after_r2SCAN": {"cell_angstrom": [10.5, 10.5, 32.0], "elements": "Si O O O O O O O O O Si Si O Si O O O O O Si O O Si Si Si O O Si O O O O O Si Si Si Si O O O Si O Si O O Si O Si O O O O O O O Si Si O O Si O Si Si O O Si O O O O O Si Hf Hf O Hf Hf O O O Hf O Hf O O O O O O O O O O O Hf Hf O O O O O O O O O O O Hf O O O Hf O Hf Hf O Hf O O Hf O Hf Hf O O Hf O O Hf O O Hf Hf O Hf O O O Hf O Hf O O Hf O O O C O C O O C O C C C C C O O O O O O C O C O O O O O O O O O C C O", "tags": "010010000000111110100001100110100011110101010110101010110010011000011110111212122212222222211122112221121221121212111212122211122111212111121221111111111111111111111111111111111111", "positions_angstrom": [[1.001, 0.464, 6.146], [0.787, 9.292, 9.894], [0.733, 9.462, 5.52], [10.414, 1.648, 5.805], [2.736, 8.961, 11.735], [9.079, 9.995, 8.484], [3.467, 5.588, 7.359], [7.79, 6.24, 5.158], [2.524, 7.428, 5.533], [0.857, 7.606, 7.471], [3.625, 1.691, 6.61], [9.263, 5.832, 5.741], [9.152, 1.883, 12.19], [4.198, 9.553, 11.486], [6.305, 1.951, 12.223], [7.611, 4.071, 12.079], [7.307, 6.635, 11.529], [1.061, 4.887, 7.708], [0.606, 0.029, 12.163], [0.24, 6.236, 8.101], [2.949, 3.075, 7.097], [9.174, 3.035, 7.838], [0.988, 7.881, 5.869], [8.158, 5.298, 11.192], [2.36, 3.748, 11.136], [4.939, 6.402, 5.21], [7.831, 2.153, 5.78], [0.096, 1.464, 11.519], [0.296, 6.417, 9.68], [4.55, 7.909, 7.291], [4.89, 1.839, 10.014], [6.599, 3.22, 7.838], [0.977, 0.293, 7.752], [2.572, 4.368, 7.971], [7.728, 2.514, 11.664], [0.05, 10.425, 9.004], [0.522, 6.207, 11.27], [7.432, 9.009, 10.337], [10.41, 6.859, 5.149], [5.367, 8.491, 11.929], [3.802, 6.824, 6.326], [7.774, 2.342, 10.049], [9.294, 2.764, 6.214], [8.07, 4.826, 9.612], [5.089, 1.95, 5.942], [6.438, 7.829, 10.882], [2.696, 3.939, 9.54], [7.906, 3.385, 8.815], [1.211, 2.653, 11.558], [3.947, 0.714, 7.844], [4.221, 0.514, 12.21], [9.305, 6.053, 7.365], [10.373, 1.223, 9.939], [6.349, 5.993, 7.32], [1.793, 5.225, 11.57], [4.777, 1.94, 11.628], [7.565, 9.588, 8.814], [6.233, 4.165, 5.384], [0.585, 7.687, 11.949], [6.339, 5.727, 5.714], [6.504, 0.295, 8.588], [4.971, 0.545, 9.053], [1.153, 9.135, 11.467], [2.498, 0.951, 5.699], [7.126, 8.416, 7.795], [6.422, 2.822, 6.251], [9.533, 4.225, 5.489], [9.663, 5.491, 11.74], [5.664, 7.175, 9.61], [3.741, 3.191, 11.862], [4.452, 9.77, 9.901], [5.906, 7.376, 8.026], [2.334, 2.944, 23.008], [9.495, 2.716, 22.873], [9.101, 0.963, 22.133], [9.326, 6.84, 26.68], [4.356, -0.083, 21.786], [2.323, 8.094, 25.096], [9.175, 3.007, 18.058], [2.326, 0.119, 25.29], [4.075, 9.506, 25.579], [5.825, 8.094, 25.098], [7.483, 5.159, 21.688], [0.578, 5.69, 27.104], [4.075, 2.883, 27.051], [9.326, 5.367, 25.294], [0.575, 8.13, 27.052], [5.824, 2.843, 25.094], [7.571, 2.882, 27.05], [7.575, 8.132, 27.055], [4.077, 0.443, 27.104], [2.5, 6.675, 21.359], [4.083, 4.133, 23.454], [5.22, 5.936, 14.64], [4.076, 4.255, 25.579], [0.575, 9.505, 25.582], [5.697, 3.967, 21.433], [4.083, 6.828, 23.28], [0.576, 2.882, 27.049], [7.574, 0.443, 27.109], [2.326, 2.845, 25.094], [7.611, 9.082, 23.435], [0.628, 6.858, 23.04], [4.076, 5.692, 27.107], [4.13, 9.34, 23.471], [9.324, 8.094, 25.098], [5.827, 0.118, 25.29], [9.443, 7.264, 19.685], [5.845, 6.408, 21.429], [5.824, 5.369, 25.291], [7.342, 2.602, 19.442], [7.575, 9.505, 25.584], [3.426, 8.6, 15.014], [2.327, 6.839, 26.678], [5.68, 2.646, 22.906], [5.531, 8.952, 21.326], [5.917, 7.879, 22.94], [9.324, 0.118, 25.295], [8.258, 7.205, 17.967], [5.826, 1.59, 26.678], [9.681, 8.829, 21.022], [9.325, 1.59, 26.679], [5.825, 6.84, 26.68], [7.574, 5.693, 27.104], [6.023, 1.063, 21.911], [10.754, -0.078, 21.758], [7.587, 3.668, 23.265], [0.576, 0.442, 27.105], [2.326, 1.592, 26.678], [0.584, 4.093, 23.447], [9.18, 6.446, 21.509], [2.366, 8.017, 22.886], [7.574, 4.256, 25.579], [10.915, 9.359, 23.424], [0.576, 4.255, 25.579], [9.445, 3.988, 21.37], [2.814, 7.767, 18.376], [7.763, 2.65, 15.166], [9.197, 7.87, 23.012], [2.328, 5.37, 25.288], [0.687, 5.432, 21.569], [4.071, 8.133, 27.05], [9.324, 2.844, 25.096], [4.105, 5.452, 21.834], [0.96, 6.253, 16.526], [0.93, 1.718, 22.413], [0.578, 0.934, 19.57], [6.016, 6.759, 14.831], [1.624, 5.527, 14.421], [4.577, 2.785, 16.373], [7.86, 5.781, 19.56], [5.831, 10.572, 15.022], [7.495, 6.169, 18.293], [10.94, 6.096, 19.676], [1.292, 5.887, 15.472], [9.966, 9.697, 15.826], [5.496, 0.062, 18.955], [1.12, 1.765, 18.947], [3.105, -0.851, 15.404], [9.975, 3.357, 15.096], [1.66, 2.553, 18.317], [5.153, 2.247, 17.228], [7.552, 6.508, 23.249], [10.607, 8.97, 15.186], [2.372, 4.153, 21.405], [8.87, 3.006, 15.135], [9.345, 10.432, 16.477], [8.259, 2.809, 18.752], [6.812, 7.593, 14.998], [3.795, 1.627, 22.841], [2.77, 0.19, 15.811], [6.66, 5.619, 17.624], [6.474, 10.266, 18.433], [2.305, 9.657, 21.547], [7.791, 10.191, 13.844], [0.633, 8.541, 18.462], [4.468, 0.357, 19.451], [6.811, 10.378, 14.434], [1.723, 8.122, 18.434], [3.991, 3.312, 15.524]]}, "run_times": ["melt and quench of 2 cells with the learned potential PET-MAD, 64 runs (180 atoms): 2,877 to 6,051 s each on 4 vCPUs (AMD EPYC, Intel Xeon).", "r²SCAN relaxation, 117 runs (180 atoms): 285 to 1,718 s each on 16 vCPUs (AMD EPYC, Intel Xeon).", "HSE06 single point, 3 runs (180 atoms): 545 to 676 s each on 16 vCPUs (AMD EPYC).", "r²SCAN relaxation, 4 runs (180 atoms): 902 to 1,943 s each on 16 vCPUs (AMD EPYC, Intel Xeon)."]}